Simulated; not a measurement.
{"formula": "YCrW2O8", "space_group": "P2/c", "property": "refractive index and optical absorption", "method": {"name": "r²SCAN+U by independent particles, moved to HSE06's gap, without excitons, local fields, phonons or spin–orbit coupling", "program": "dft", "known_error": "We have no test on magnets, and in our tests on 54 other crystals with direct gaps over 1.2 eV, it missed the refractive index measured below the gap by 3% on average."}, "notes": ["In a magnet one shift for all transitions is crude, and those within an ion's own shell, which colour many such crystals, are missing. If p, d or f levels of W form a band edge, spin–orbit coupling mixes them, which can brighten a weak or forbidden transition, though not one that parity forbids, and can shrink the spread between polarisations.", "Spin–orbit coupling, which is left out, may change the gap and this spectrum.", "The onsets share the error of HSE06's gap. In our tests on 44 magnetic insulators of 3d metals, HSE06 missed the measured gap, mostly an edge of absorption, by 0.7 eV on average, and was usually too wide.", "Coordinates of k are in the reciprocal axes of the conventional cell.", "The remaining notes are on the crystal's structure and ground state.", "The gap in r²SCAN+U may be too narrow, but a U on Mo or W can also open a gap in a crystal that is really a metal.", "The magnetic orders were compared without spin–orbit coupling, which is strong on W, and can change which is lowest.", "r²SCAN+U can choose the wrong magnetic order, or give one to a crystal that really has none."], "caution": "Some of these results are doubtful; see the notes after them.", "values": {"refractive_index_at_long_wavelengths": 2.59, "electronic_permittivity": 6.69, "refractive_index_at_589_nm": 2.24, "refractive_index_at_589_nm_by_polarisation": {"at 41° from a": 1.89, "along b": 2.12, "at 14° from c": 2.66}, "birefringence_at_long_wavelengths": 0.217, "birefringence_at_589_nm": 0.77, "abbe_number": null, "onset_of_direct_absorption_at_1_per_μm_eV": 0.95, "onset_above_band_gap_eV": 0.18, "onset_of_direct_absorption_at_10_per_μm_eV": 1.36, "direct_absorption_at_589_nm_per_μm": 8.8, "efficiency_of_an_ideal_solar_cell_0.5_μm_thick_by_direct_absorption_percent": 22.9}, "structure": {"cell": {"a": 5.201, "b": 5.598, "c": 10.793, "beta": 116.23}, "sites": [["Y", "2e", 0, 0.1704, 0.25], ["Cr", "2f", 0.5, 0.8261, 0.25], ["W", "4g", 0.2441, 0.3333, 0.9965], ["O", "4g", 0.1765, 0.3992, 0.616], ["O", "4g", 0.2555, 0.1082, 0.1252], ["O", "4g", 0.2773, 0.1474, 0.8565], ["O", "4g", 0.3288, 0.3802, 0.4083]], "relaxed_in": "r²SCAN+U (U = 1 eV on Cr and 3 eV on W)", "starting_structure": "a calculated one from the Materials Project"}, "ground_state": {"method": "r²SCAN+U", "program": "dft", "energy_above_hull_meV_per_atom": 82, "magnetic_order": "ferromagnetic"}, "notes_on_the_results": {"notes": ["Every transition is moved up by 0.12 eV, which makes the least direct gap 0.89 eV, as in HSE06. The band gap in HSE06 is 0.77 eV, and without phonons nothing is absorbed between the two.", "The transition across r²SCAN+U's least direct gap, at a point near k = (0.25, 0, −0.62), is weak: its Kane energy 2|p|²/m is 0.07 eV, as a mean over polarisations. No transition at that point up to 3.0 eV higher has a mean Kane energy of 1 eV.", "Some polarisation reaches 1 per μm at 0.91 eV, and at 1.15 eV all of them do, a spread of 0.24 eV. The first polarisation lies along b and the last at 8° from c, 90° apart.", "Up to 8 eV, the mean ε₂, smoothed by 0.1 eV, has peaks of 3.3 at 1.4 eV and 6.2 at 5.8 eV.", "Light of 589 nm lies above the direct gap, so the index there is the real part of a complex one, which we haven't tested and which can change fast with the wavelength. The mean index doesn't rise from 656 nm to 486, where it is 2.48 and 2.23, so it has no Abbe number.", "Sunlight (AM1.5G) offers 56.3 mA/cm² above the band gap of 0.77 eV, of which a film 500 nm thick on a mirror, with no reflection at its front, absorbs 51.0 by direct transitions. With only the radiative loss of a perfect absorber with that gap, a film's efficiency would be 22.9%.", "HSE06 can hold up moments and open a false gap in a compound of a 4d or 5d metal that is really a metal, as many ruthenates and molybdates are.", "The remaining notes are on the crystal's structure and ground state.", "A U works against bonds between atoms of Mo or W, and favours moments in their place. In this crystal, atoms of Mo or W have moments, and their polyhedra share edges or faces. Not all such neighbours really bond. But if these do, their moments, their couplings and the gap may be false, and a form with shorter bonds may be more stable. An oxide may also seem much more stable than it is: of 36 with such moments, the U lowered the energy above the hull in 28, and by over 100 meV per atom in 11."]}, "run_times": {"this_property": ["HSE06 single point with band energies, 2 runs (24 atoms, 24 k-points, bands at 9 k-points, spin-polarised): 67 to 81 s each on 16 vCPUs (AMD EPYC).", "PBEsol+U single point, 2 runs (24 atoms, 12 k-points, spin-polarised): 11 to 12 s each on 4 vCPUs (AMD EPYC).", "PBEsol+U search for the lowest filling of the orbitals (24 atoms, 12 k-points, spin-polarised, light settings): 1.9 min on 4 vCPUs (AMD EPYC).", "r²SCAN+U single point with independent-particle optics (24 atoms, 168 k-points, 211 bands, k·p interpolation between the k-points, spin-polarised): 2.2 min on 16 vCPUs (AMD EPYC).", "r²SCAN+U single point with independent-particle optics (24 atoms, 168 k-points, 1 k-point for the optics, 70 empty bands, spin-polarised): 73 s on 16 vCPUs (AMD EPYC).", "Together these used 1.7 vCPU-hours."]}}